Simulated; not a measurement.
{"formula": "Y3Pd20P6", "space_group": "Fm-3m", "property": "surface energy and work function", "of": {"face": "(1 0 0)", "terminations": ["half a plane of Pd, with 4 Pd at 0.70 Å and P at 1.49 Å beneath it as cut", "half a plane of Pd, with YPd4P4 at 1.41 Å beneath it as cut"]}, "method": {"name": "r²SCAN on a slab", "program": "dft", "known_error": "In our r²SCAN tests, work functions were 0.2 eV too low on average and up to 0.7 (37 faces of 16 crystals), and five elements' mean surface energies within 21% of measurement; compounds' are untested."}, "notes": ["The surface stress is rough: in our test on one face of a metal, it went from 0.8 to 1.9 N/m with the mesh and the thickness.", "The cut leaves half of one plane on each side, and a face that ends in a whole plane can have very different values.", "The cut breaks 32.3 Pd–Pd (2.81 to 3.02 Å), 13.5 Pd–P (2.37 to 2.48 Å), 13.5 Y–Pd (2.84 to 3.32 Å) and 1.3 Y–P (3.20 Å) bonds per nm², for the two new faces together.", "The slab's two sides differ, so its energy and stress are their means, and any pair of numbers is in the order of the terminations.", "The slab is bare and stoichiometric. A learned potential (PET-OMat) chose its cut and starting positions, from which r²SCAN relaxed it, with its middle held. A reconstruction may have been missed, and no other thickness was tried."], "structure": {"cell": {"a": 12.187}, "sites": [["Y", "4a", 0, 0, 0], ["Y", "8c", 0.25, 0.25, 0.25], ["Pd", "32f", 0.3846, 0.3846, 0.3846], ["Pd", "48h", 0, 0.1729, 0.1729], ["P", "24e", 0.2627, 0, 0]], "relaxed_in": "r²SCAN", "starting_structure": "a calculated one from the Materials Cloud three-dimensional crystals database, as copied in the data set Massive Atomic Diversity", "slab": {"atoms": 58, "thickness_A": 12.2, "surface_cell": {"a": 8.62, "b": 8.62, "gamma": 90.0}}}, "values": {"mean_surface_energy_J_per_m2": 1.52, "work_function_eV": [4.43, 4.21], "mean_tensile_surface_stress_averaged_over_directions_N_per_m": 2.0, "outer_atoms_move_out_from_slab_middle_A": [{"Pd": -0.17}, {"Pd": -0.28}]}, "ground_state": {"method": "r²SCAN", "program": "dft", "energy_above_hull_meV_per_atom": 0, "magnetic_order": "none"}, "notes_on_the_results": {"notes": ["Another cut of this face gives 1.44 J/m², as the mean of its two sides."]}, "run_times": {"this_property": ["The learned potential PET-OMat, first guess at the structure, which DFT may not use (29 atoms): 14 s on 4 vCPUs (Intel Xeon).", "The learned potential PET-OMat, screening and relaxations of candidate slabs, 4 runs: from 44 s (at most 112 atoms, 1 face) to 1.9 min (at most 137 atoms, 2 faces) on 16 vCPUs, summing to 5.7 min.", "r²SCAN relaxation in a fixed cell, 4 runs (cell with vacuum): from 31 s (58 atoms, 25 k-points, 5 steps) to 3.7 min (58 atoms, 25 k-points, 9 steps) on 16 vCPUs, summing to 6.4 min.", "r²SCAN single point, 7 runs: from 30 s (58 atoms, 49 k-points, cell with vacuum) to 2.0 min (29 atoms, 560 k-points) on 16 vCPUs (AMD EPYC), summing to 9.6 min.", "Together these used 5.8 vCPU-hours.", "These runs were for 4 cuts of its faces together."]}}